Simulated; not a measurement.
{"formula": "Y4CO3", "space_group": "P2/c", "property": "Bader charges", "method": {"name": "r²SCAN, with Bader's analysis of the density", "program": "our DFT code", "known_error": "In our tests on over 100 crystals, our DFT code's and VASP's mean charges of an element differed by 0.01 e in the median, and by about 0.3 e at most, in perchlorates, where our DFT code's match a calculation with all the electrons."}, "notes": ["Sites are numbered by element in the order of the structure's list, and are given only where an element's atoms differ by 0.05 e or more.", "A Bader charge is not an oxidation state: in a salt it's usually smaller, and in an alloy it also counts how the atoms share the space.", "Our own script averages the atoms' charges, and gives any maximum of the density on a bond between two like atoms of a non-metal or metalloid to those atoms.", "Electrons between the atoms, as in an electride, count as an atom's unless the density has a maximum there."], "values": {"mean_charges_e": {"Y": 1.78, "C": -2.41, "O": -1.57}, "charges_of_unlike_sites_e": {"Y1": 1.75, "Y2": 1.81}, "mean_basin_volumes_Å3": {"Y": 13.9, "C": 18.3, "O": 14.0}}, "structure": {"cell": {"a": 5.963, "b": 6.906, "c": 5.975, "beta": 109.35}, "sites": [["Y", "4g", 0.2452, 0.1206, -0.0001], ["Y", "4g", 0.246, 0.3704, 0.4949], ["C", "2e", 0, 0.131, 0.25], ["O", "2e", 0, 0.6206, 0.25], ["O", "2f", 0.5, 0.3809, 0.25], ["O", "2f", 0.5, 0.8663, 0.25]], "relaxed_in": "r²SCAN", "starting_structure": "a calculated one from the Alexandria database"}, "ground_state": {"method": "r²SCAN", "program": "our DFT code", "energy_above_hull_meV_per_atom": 41, "magnetic_order": "none"}, "run_times": {"this_property": ["Our DFT code, r²SCAN single point with Bader charges (16 atoms, 392 k-points): 18 s on 16 vCPUs (AMD EPYC)."]}}